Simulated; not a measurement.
{"formula": "Ni8Ga", "space_group": "I4/mmm", "property": "electric field gradients and quadrupole couplings", "method": {"name": "r²SCAN", "program": "our DFT code", "known_error": "In our tests on 74 crystals, none a known magnet or with a U, 83 quadrupole couplings lay typically 10% from the measured ones, but small ones can be far off, and in four salts with nearly degenerate d orbitals Fe's Mössbauer splittings were mostly 1.6 to 3 times too large."}, "notes": ["The gradients are for atoms at rest. Vzz is the tensor's principal value of largest size. A coupling is the size of eQVzz/h, for the isotope's tabulated quadrupole moment Q (Stone, IAEA, INDC(NDS)-0833, 2021). A site's number counts its element's sites in the structure's order.", "The gradients are those of the magnetic state, whose order, uneven filling of the orbitals or slight distortion can give a site a gradient or an asymmetry that the structure's symmetry forbids. Where it makes a site's atoms differ, the largest is given. An NQR line leaves out the hyperfine field of that order, which would split it.", "The remaining notes are on the crystal's structure and ground state.", "r²SCAN can give a metal moments that are too large, or that the real one lacks, and can choose the wrong order."], "caution": "Some of these results are doubtful; see the notes after them.", "values": {"sites": {"Ni1": {"Vzz_1e21_V_per_m2": 1.16, "asymmetry": 0.01, "isotope": "61Ni", "quadrupole_coupling_size_MHz": 4.54, "highest_NQR_line_MHz": 2.27}, "Ni2": {"Vzz_1e21_V_per_m2": -0.7, "asymmetry": 0.72, "isotope": "61Ni", "quadrupole_coupling_size_MHz": 2.76, "highest_NQR_line_MHz": 1.49}, "Ga": {"Vzz_1e21_V_per_m2": 0.13, "asymmetry": 0.0, "Vzz_axis": "along c", "isotope": "69Ga", "quadrupole_coupling_size_MHz": 0.558, "highest_NQR_line_MHz": 0.279}}}, "structure": {"cell": {"a": 7.421, "c": 3.512}, "sites": [["Ni", "8h", 0.3318, 0.3318, 0], ["Ni", "8i", 0.3355, 0, 0], ["Ga", "2a", 0, 0, 0]], "relaxed_in": "r²SCAN", "starting_structure": "a calculated one from the Alexandria database"}, "ground_state": {"method": "r²SCAN", "program": "our DFT code", "energy_above_hull_meV_per_atom": 25, "magnetic_order": "ferromagnetic"}, "notes_on_the_results": {"notes": ["At Ga, a coarser mesh of k-points changes the gradient by 5%.", "By Löwdin's projections, Ga's p orbital along the axis of Vzz holds 0.91 electrons, and the two across it 0.96 each on average. These counts move charge from anions to cations, so they compare only between sites with like neighbours, and to about 0.03 electron. In our tests an imbalance of under 0.2 electron followed the gradient poorly.", "The gradient at Ni1 and Ni2 is less sure than the known error says. In our repeats of gradients over 0.3 × 10²¹ V/m² that passed our other checks, our DFT code's and VASP's sizes differed by over a quarter at 17 of 48 sites of Ni and 12 of 44 of Ir, against 4% of all others.", "At Ni1 and Ni2, a coarser mesh of k-points may change the gradient by up to a quarter, or by 0.04 × 10²¹ V/m² where it is small."]}, "run_times": {"this_property": ["Our DFT code, r²SCAN single point with electric field gradients, 2 runs (9 atoms, spin-polarised): 44 s (2,187 k-points) and 82 s (3,993 k-points) on 16 vCPUs (AMD EPYC).", "Our DFT code, r²SCAN single point (9 atoms, 1,029 k-points, spin-polarised): 78 s on 4 vCPUs (AMD EPYC).", "Together these used 39 vCPU-minutes."]}}